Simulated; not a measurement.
{"material": "amorphous SiO₂/largely crystalline HfO₂ with an oxide layer of 50% Dy and 50% Ta", "family": "dipole layers between amorphous silica and largely crystalline hafnia", "design": {"dopant": "Ta", "codopant": "Dy", "share": 50}, "added_cations_1e14_per_cm2": {"Dy": 3.63, "Ta": 3.63}, "method": "Learned potentials made this structure. NEP89 quenched the two films, and PET-MAD relaxed them, and then, with every mass set to 25 u, melted the middle of the stack at 5000 K, held it at 3200 K for 4.5 ps, cooled it to 1400 K in 9 ps and then to 100 K, and relaxed it. r²SCAN in our DFT code at 500 eV (PAW, Γ point, dipole correction) then relaxed it for up to 12 steps, towards 0.12 eV/Å. Atoms tagged 0 stayed where the potentials put them, and those tagged 2 moved as one body. The undoped stacks' and crystalline oxides' values were calculated beforehand in our DFT code, with the same PAW files. A threshold shift is the vacuum step of a blank, which is the same stack with a layer of HfO₂, less this stack's. The learned potential is poor for open 4f shells, so it melted Y in place of Dy, and only the DFT relaxation tells the two apart. There Dy is trivalent, with its 4f electrons held in the core, so their levels are left out of the gap.", "check_against_measurements": "This method missed its check: for six elements, differences between mean shifts were 0.32 V off, where 0.25 was allowed and predicting no change gives 0.44. That supports a large change's direction, and not its size. The other quantities are unchecked. Measured with Dy alone, in other stacks: about −0.25 V from a 1 nm cap, of which an unknown share reached the interface (Van Elshocht et al., Journal of Vacuum Science and Technology B 27, 209, 2009).", "limits": "There is no silicon channel, gate metal or fixed charge, and the layer was put at the interface by hand. The potentials have no explicit long-range electrostatics. PET-MAD's energies favour large dipoles more than r²SCAN's do, so it probably exaggerates differences between layers. The slab's free faces can set its gap. The melt's height is fixed by an assumed volume for each oxide, which the added thickness mostly repeats.", "note": "This is one small glass. Its step scatters from glass to glass by 0.6 to 1.2 V, depending on the layer, so only the mean of many is a prediction. A state's shares are as our DFT code divides it among the atoms, and another division would give other shares.", "caution": "Some of these results are doubtful; see the notes after them.", "zero_of_the_shifts": "The blank only adds HfO₂ to HfO₂, which should shift nothing, yet its vacuum step lies 0.26 ± 0.05 V from that of the stack with no layer, for an unknown cause. So the zero of these shifts is unsure by about that much, and those from the blank were mostly more negative than the measured ones. This layer's mean shift is negative from the blank and positive from the stack with no layer, so the calculation doesn't show which way it moves a threshold.", "threshold_shift_of_all_cells_V": {"mean": -0.116, "standard_error": 0.074, "cells": 128, "mean_from_the_stack_with_no_layer": 0.149}, "r2SCAN": {"vacuum_step_hafnia_less_silica_eV": -1.383, "slab_gap_eV": 3.826, "highest_filled_state_shares": {"Si": 0.0, "O": 0.96, "Hf": 0.04, "Dy": 0.0, "Ta": 0.0}, "lowest_empty_state_shares": {"Si": 0.02, "O": 0.34, "Hf": 0.04, "Dy": 0.01, "Ta": 0.59}, "threshold_shift_V": 0.142, "largest_force_left_eV_per_angstrom": 0.259, "dopants": {"Dy": {"effective_coordination_number": 5.3, "oxygen_bond_angstrom": 2.299, "share_of_its_oxygens_on_Si": 0.4, "share_of_its_oxygens_on_Hf": 0.6}, "Ta": {"effective_coordination_number": 5.24, "oxygen_bond_angstrom": 1.946, "share_of_its_oxygens_on_Si": 0.5, "share_of_its_oxygens_on_Hf": 0.35}}, "Si_O_Si_bridges": 40, "oxygens_on_one_Si": 16, "O_O_bonds": 0}, "structure_from_the_learned_potentials": {"cell_angstrom": [10.5, 10.5, 29.0], "elements": "Si Si O O O O Si Si O Si Si Si O O Si O O O O O Si Si Si O Si Si O O Si Si O Si O O O O O Si Si O O O O O O O O O O O Si O Si O O O Si O O O Si O O O O O O O O Si Si O O O O O Hf Hf Hf O O O Hf O O O O O Hf O Hf O Hf O O O O Hf O O Hf O Hf Hf Hf O O Hf Hf O Hf O O O O O Hf O O O O O Hf Hf Hf O Hf O Hf O O O O O O Hf O O O O O Hf O Hf Dy Ta O O O O O O Ta Dy Ta Dy O O O O O O Ta Dy O O O O", "tags": "111011101000100000101010100111110001000011100110010010100101111001100101112111111212122221212121122212221112112222121112212121122211112222221121111111111111111111111111", "positions_angstrom": [[0.98, 1.564, 15.329], [8.118, 1.083, 9.046], [1.786, 5.68, 9.377], [2.651, 1.291, 7.078], [3.998, 9.051, 13.609], [5.085, 9.324, 16.227], [3.865, 8.435, 12.1], [8.625, 1.405, 5.968], [7.295, 10.152, 11.891], [2.862, 2.906, 7.008], [1.826, 6.92, 8.361], [10.411, 3.842, 5.919], [3.319, 6.878, 12.024], [6.499, 3.457, 7.242], [7.624, 4.631, 7.286], [4.256, 3.054, 6.087], [7.015, 5.874, 6.462], [8.949, 10.359, 5.546], [5.268, 8.495, 11.305], [7.37, 8.236, 5.42], [0.493, 1.59, 10.123], [3.783, 0.12, 7.115], [2.155, 4.129, 9.636], [3.461, 9.398, 6.084], [6.849, 8.571, 11.615], [7.291, 8.768, 8.626], [8.755, 1.414, 7.611], [4.602, 4.74, 12.967], [5.769, 3.625, 12.696], [7.644, 3.871, 10.17], [8.976, 3.804, 11.124], [3.224, 5.3, 12.368], [2.096, 7.242, 5.215], [6.136, 8.044, 7.736], [7.091, 1.838, 5.482], [2.202, 5.201, 13.663], [9.135, 4.276, 6.831], [0.604, 6.722, 5.702], [6.324, 7.329, 6.272], [3.176, 3.6, 8.467], [0.553, 1.998, 11.706], [2.908, 9.352, 11.151], [7.339, 2.37, 9.615], [7.843, 4.937, 8.849], [9.776, 2.42, 5.336], [7.499, 8.15, 10.143], [1.637, 8.36, 9.097], [1.421, 3.504, 6.501], [3.222, 7.095, 7.538], [6.414, 4.078, 11.244], [3.409, 7.758, 6.06], [8.639, 8.682, 7.667], [8.018, 0.188, 13.233], [4.869, 7.239, 5.551], [2.454, 0.939, 15.086], [10.0, 7.893, 5.437], [8.78, 8.806, 6.018], [1.562, 0.475, 9.686], [7.026, 10.352, 8.874], [5.221, 2.148, 13.024], [0.737, 5.782, 14.129], [6.675, 4.272, 18.208], [0.919, 3.053, 9.497], [5.224, 0.85, 6.891], [3.758, 9.966, 8.576], [7.097, 7.81, 13.028], [2.753, 4.281, 11.163], [0.204, 5.249, 5.082], [0.657, 6.54, 7.32], [2.501, 9.651, 9.616], [5.748, 2.313, 6.37], [9.507, 0.956, 9.916], [9.544, 4.396, 18.546], [4.1, 4.18, 18.065], [7.898, 2.493, 23.913], [7.005, 0.593, 17.998], [5.118, 6.06, 17.864], [2.867, 4.387, 19.864], [2.958, 7.687, 19.921], [9.548, 7.387, 18.417], [0.783, 8.971, 16.386], [2.648, 5.998, 23.907], [8.027, 7.811, 19.709], [10.34, 2.496, 23.856], [8.552, 4.756, 16.169], [7.9, 5.992, 23.908], [2.641, 9.497, 23.91], [10.293, 7.749, 21.899], [9.044, 7.745, 23.486], [1.008, 2.538, 16.64], [6.457, 9.493, 22.385], [9.213, 2.407, 19.984], [9.045, 0.742, 23.488], [7.455, 5.973, 20.312], [7.571, 4.24, 22.096], [4.217, 7.9, 18.155], [6.759, 9.539, 20.157], [3.792, 0.744, 23.486], [5.044, 0.743, 21.901], [7.573, 0.741, 22.1], [0.344, 2.608, 18.63], [5.044, 7.742, 21.899], [3.792, 7.746, 23.483], [3.794, 4.245, 23.487], [8.152, 0.709, 19.793], [3.959, 2.559, 19.946], [10.138, 0.574, 15.487], [1.208, 5.998, 22.38], [5.434, 9.516, 18.397], [1.721, 6.037, 20.363], [6.458, 5.992, 22.385], [7.572, 7.744, 22.098], [5.044, 4.243, 21.903], [10.295, 0.744, 21.9], [9.27, 9.521, 19.801], [10.34, 5.997, 23.853], [9.831, 5.839, 17.114], [9.512, 0.867, 18.028], [1.501, 2.561, 20.272], [2.322, 7.748, 22.091], [2.323, 0.747, 22.094], [4.027, 9.524, 19.962], [6.457, 2.49, 22.386], [5.331, 2.567, 18.412], [1.205, 9.498, 22.38], [6.692, 2.408, 20.098], [2.968, 0.752, 19.873], [10.336, 9.498, 23.855], [1.208, 2.496, 22.382], [2.646, 2.497, 23.911], [4.198, 5.994, 19.757], [1.8, 7.902, 18.297], [9.252, 9.63, 13.545], [1.597, 4.278, 18.298], [5.082, 9.493, 23.853], [9.045, 4.242, 23.483], [5.088, 2.493, 23.859], [5.09, 5.997, 23.859], [7.893, 9.493, 23.918], [2.322, 4.246, 22.096], [1.517, 9.403, 20.312], [7.986, 4.096, 19.783], [10.294, 4.242, 21.897], [0.433, 9.355, 18.58], [2.649, 4.198, 16.352], [8.398, 0.686, 16.467], [10.136, 4.923, 13.324], [9.079, 7.127, 15.527], [6.163, 5.908, 16.015], [7.027, 0.154, 14.549], [1.488, 0.655, 18.511], [0.511, 2.603, 14.172], [9.862, 3.054, 12.693], [2.993, 8.21, 16.327], [6.852, 4.082, 15.759], [4.633, 0.582, 14.47], [0.836, 5.498, 15.767], [7.884, 2.375, 16.022], [5.321, 2.91, 16.248], [3.594, 6.163, 16.444], [6.681, 7.694, 18.236], [6.87, 4.015, 13.891], [10.02, 8.674, 15.018], [6.791, 7.981, 15.158], [8.382, 9.283, 16.195], [4.352, 0.785, 18.204], [8.566, 1.726, 13.059], [0.691, 7.429, 14.029]]}, "structure_after_r2SCAN": {"cell_angstrom": [10.5, 10.5, 29.0], "elements": "Si Si O O O O Si Si O Si Si Si O O Si O O O O O Si Si Si O Si Si O O Si Si O Si O O O O O Si Si O O O O O O O O O O O Si O Si O O O Si O O O Si O O O O O O O O Si Si O O O O O Hf Hf Hf O O O Hf O O O O O Hf O Hf O Hf O O O O Hf O O Hf O Hf Hf Hf O O Hf Hf O Hf O O O O O Hf O O O O O Hf Hf Hf O Hf O Hf O O O O O O Hf O O O O O Hf O Hf Dy Ta O O O O O O Ta Dy Ta Dy O O O O O O Ta Dy O O O O", "tags": "111011101000100000101010100111110001000011100110010010100101111001100101112111111212122221212121122212221112112222121112212121122211112222221121111111111111111111111111", "positions_angstrom": [[1.114, 1.624, 14.96], [8.118, 1.074, 9.043], [1.78, 5.682, 9.385], [2.651, 1.291, 7.078], [3.812, 8.811, 13.54], [5.33, 9.3, 15.772], [3.847, 8.354, 11.992], [8.625, 1.405, 5.968], [7.257, 10.207, 11.772], [2.862, 2.906, 7.008], [1.826, 6.92, 8.361], [10.411, 3.842, 5.919], [3.49, 6.763, 11.73], [6.499, 3.457, 7.242], [7.624, 4.631, 7.286], [4.256, 3.054, 6.087], [7.015, 5.874, 6.462], [8.949, 10.359, 5.546], [5.277, 8.573, 11.296], [7.37, 8.236, 5.42], [0.499, 1.598, 10.058], [3.783, 0.12, 7.115], [2.135, 4.118, 9.584], [3.461, 9.398, 6.084], [6.859, 8.604, 11.572], [7.291, 8.768, 8.626], [8.755, 1.414, 7.611], [4.661, 4.63, 12.919], [5.904, 3.618, 12.573], [7.656, 3.872, 10.095], [9.033, 3.831, 10.958], [3.36, 5.223, 12.179], [2.096, 7.242, 5.215], [6.136, 8.044, 7.736], [7.091, 1.838, 5.482], [2.256, 5.193, 13.379], [9.135, 4.276, 6.831], [0.604, 6.722, 5.702], [6.324, 7.329, 6.272], [3.176, 3.6, 8.467], [0.625, 2.059, 11.62], [2.874, 9.289, 11.092], [7.335, 2.359, 9.595], [7.843, 4.937, 8.849], [9.776, 2.42, 5.336], [7.5, 8.142, 10.12], [1.602, 8.375, 9.041], [1.421, 3.504, 6.501], [3.222, 7.095, 7.538], [6.428, 4.152, 11.12], [3.409, 7.758, 6.06], [8.639, 8.682, 7.667], [8.172, 0.248, 12.974], [4.869, 7.239, 5.551], [2.68, 1.276, 14.691], [10.0, 7.893, 5.437], [8.78, 8.806, 6.018], [1.563, 0.479, 9.646], [7.026, 10.352, 8.874], [5.44, 2.111, 12.839], [0.814, 5.924, 13.746], [6.704, 4.156, 17.662], [0.886, 3.062, 9.399], [5.224, 0.85, 6.891], [3.758, 9.966, 8.576], [7.187, 7.842, 12.952], [2.86, 4.168, 11.042], [0.204, 5.249, 5.082], [0.657, 6.54, 7.32], [2.48, 9.646, 9.576], [5.748, 2.313, 6.37], [9.512, 0.95, 9.907], [9.572, 4.342, 18.216], [4.064, 4.022, 17.384], [7.917, 2.405, 23.34], [7.099, 0.584, 17.475], [5.051, 5.939, 17.264], [2.813, 4.312, 19.216], [2.906, 7.589, 19.296], [9.597, 7.319, 18.025], [1.14, 9.116, 15.852], [2.667, 5.91, 23.334], [8.036, 7.752, 19.194], [10.358, 2.408, 23.283], [8.747, 5.016, 15.934], [7.919, 5.904, 23.335], [2.66, 9.409, 23.338], [10.312, 7.661, 21.326], [9.063, 7.657, 22.913], [1.114, 2.471, 16.344], [6.476, 9.405, 21.813], [9.167, 2.351, 19.567], [9.064, 0.654, 22.915], [7.356, 5.912, 19.736], [7.59, 4.152, 21.523], [4.232, 7.81, 17.57], [6.776, 9.467, 19.614], [3.81, 0.656, 22.913], [5.063, 0.655, 21.328], [7.592, 0.653, 21.527], [0.249, 2.596, 18.162], [5.063, 7.654, 21.326], [3.811, 7.658, 22.91], [3.813, 4.157, 22.914], [8.211, 0.622, 19.314], [3.933, 2.495, 19.368], [10.329, 0.595, 15.017], [1.227, 5.91, 21.807], [5.469, 9.408, 17.868], [1.698, 5.939, 19.807], [6.477, 5.904, 21.812], [7.591, 7.656, 21.525], [5.063, 4.155, 21.33], [10.314, 0.656, 21.327], [9.29, 9.442, 19.272], [10.36, 5.909, 23.28], [10.261, 5.796, 16.954], [9.625, 0.831, 17.641], [1.492, 2.546, 19.682], [2.341, 7.66, 21.519], [2.342, 0.659, 21.521], [4.026, 9.409, 19.396], [6.476, 2.402, 21.813], [5.349, 2.467, 17.887], [1.224, 9.41, 21.808], [6.666, 2.338, 19.573], [3.01, 0.648, 19.307], [10.355, 9.41, 23.282], [1.227, 2.408, 21.81], [2.666, 2.409, 23.339], [4.152, 5.865, 19.151], [1.699, 7.654, 17.715], [9.391, 9.671, 13.131], [1.481, 4.471, 17.664], [5.102, 9.405, 23.28], [9.064, 4.154, 22.91], [5.108, 2.405, 23.287], [5.109, 5.909, 23.286], [7.912, 9.405, 23.346], [2.342, 4.158, 21.523], [1.518, 9.253, 19.738], [7.95, 4.024, 19.319], [10.313, 4.154, 21.324], [0.465, 9.272, 18.007], [2.598, 4.142, 15.631], [8.484, 0.716, 16.05], [10.18, 5.09, 12.982], [9.454, 7.199, 15.106], [6.276, 5.811, 15.604], [7.333, 0.295, 14.41], [1.58, 0.504, 17.985], [0.668, 2.868, 13.994], [9.92, 3.172, 12.525], [3.16, 8.15, 15.584], [7.195, 4.068, 15.543], [4.881, 0.813, 14.458], [0.969, 5.595, 15.341], [8.459, 2.55, 15.732], [5.698, 2.586, 15.772], [3.668, 6.062, 15.834], [6.788, 7.702, 17.619], [7.108, 3.993, 13.654], [10.291, 8.776, 14.582], [7.175, 7.828, 15.096], [8.813, 9.3, 15.945], [4.412, 0.69, 17.639], [8.673, 1.786, 12.806], [0.982, 7.544, 13.563]]}, "notes_on_the_results": {"known_limit": "Where our DFT code holds a lanthanide's 4f shell in the core, it uses pslibrary's PAW files with an added f projector. That projector was set by agreement with VASP, so a repeat in VASP isn't wholly independent. "}, "run_times": ["melt and quench of 2 cells with the learned potential PET-MAD, 64 runs (168 atoms): 2,017 to 6,355 s each on 4 vCPUs (AMD EPYC, Intel Xeon).", "r²SCAN relaxation in our DFT code, 128 runs (168 atoms): 111 to 1,017 s each on 16 vCPUs (AMD EPYC, Intel Xeon).", "HSE06 single point in our DFT code, 4 runs (168 atoms): 610 to 1,222 s each on 16 vCPUs (AMD EPYC, Intel Xeon)."]}